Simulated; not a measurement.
{"step": "HCHO* → HCO* + H*", "face": "NiSi(010)", "about": "Part of a network of reactions for the thermal atomic layer deposition of NiSi on itself. The slab was cut from the crystal at rev-vdW-DF2's lattice (a = 5.156, b = 3.364, c = 5.600 Å), and is 6.7 Å thick, with its lowest 40% of atoms held and Ni and Si outermost. In rev-vdW-DF2 its surface energy is 16% above that of the lowest face that was tried, (111), at chemical potentials midway between those of the film's equilibria with its two neighbouring solids. In rev-vdW-DF2's tests of this slab with Cl, CO and an adatom, a finer k-mesh than the energies' moved an energy of adsorption by up to 0.01 eV (0.9%), a wider cell (where the site was the same) by 0.05 eV (3.9%), and more held layers by 0.03 eV (2.3%), where the percentages are of those energies' mean size. Large adsorbates in the wide cell also shift the top atoms sideways, by up to 0.5 Å, which those tests don't cover. ", "method": "Plane-wave PAW DFT in our DFT code. rev-vdW-DF2 made the structures and vibrations, from starts that learned potentials proposed, and r²SCAN+rVV10, optB88-vdW and RPBE are single points on those structures. optB88-vdW is close kin to rev-vdW-DF2, so their agreement shows little, and RPBE has no dispersion, so it binds large fragments too weakly. A star marks what is adsorbed. Each fragment is alone in its cell on a clean face, where a film that grows is crowded and rough. Energies are electronic, with no zero-point energy unless they say so. The slab is Ni40Si40, with its lowest 32 atoms held, in a cell of 1.16 nm² by 22.5 Å, with a dipole correction. Its k-mesh is 2×2 shifted for structures and 3×3 shifted for energies, which are extrapolated from a Gaussian smearing of 0.2 eV. Each energy had a search for lower electronic states. rev-vdW-DF2's also tested for a magnet, and the other methods have spin only where it found one. Wavenumbers are with the slab held still, so by the reduced mass the stretch of a bond to one of its atoms is too low, by up to about half where that atom is much the lighter. Reactants and products are each at their lowest found, and apart, from runs that aren't among those timed here. Free molecules and solids were relaxed in rev-vdW-DF2 too, in cells and meshes of their own, and each method has one cutoff for them and the slab. Atoms count as bonded within 1.22 times the sum of their covalent radii plus 0.1 Å, and hollows of different stacking aren't told apart.", "search": "The learned potential PET-MAD began 18 scans and 40 guesses with the bonds half made, and refined the lowest, which it also tried at 24 other places. Another learned potential climbed from 32 copies of the lowest tops. DFT tried 1 of the lowest paths, and a lower one may exist. Moves between sites and conformers are taken to be faster than the step. One calculator jumped between all these structures, which is the likely cause of any warning on its trajectory's energy.", "known_errors": ["Against 15 barriers of small molecules on Ru, Rh, Ir and NiAl, derived from measurements (three are those of functionals that match molecular beams, one of them RPBE), the mean absolute error was 0.41 eV (46% of the mean size) in rev-vdW-DF2, 0.50 (55%) in r²SCAN+rVV10, 0.35 (39%) in optB88-vdW and 0.16 (18%) in RPBE. On average rev-vdW-DF2 put the 7 from the gas 0.56 eV (77%) too low, the 5 splittings on the surface 0.29 eV (31%) too low and the 3 recombinations 0.28 eV (22%) too high. In rev-vdW-DF2, 29 differences between them of over 0.2 eV (0.87 on average) were 58% off, and 86% had the right sign. So rev-vdW-DF2 missed our pass mark (0.2 eV and 25%, with differences under 50% off and 85% right in sign). RPBE met it. Trends between faces are barely tested. No measured case had a halogen, a precursor or a large ligand, or was on Mo or a silicide.", "A random 162 steps were searched again on PET-MAD alone, about three times as hard and from another seed. In rev-vdW-DF2 its top was over 0.1 eV lower (about 14% of a typical barrier) in 24, and that much higher in 11. Only 10 of the lower ones were converged saddles that lead to the products, and those were at most 0.5 eV lower.", "As a test of the program alone, VASP made r²SCAN+rVV10 single points on the same structures for 1099 steps of smaller fragments without spin. Its barriers differed from our DFT code's by a mean 0.004 eV (0.6% of their mean size), and by at most 0.03."], "outcome": "The top is a saddle that was converged on DFT's forces, with a negative curvature along its mode. DFT relaxations from its two sides gave the structures before and after it. Those could stop at 0.05 eV/Å, so either may be a shelf and no true minimum.", "top_above_the_reactants_eV": {"rev-vdW-DF2": 0.88, "r²SCAN+rVV10": 0.92, "optB88-vdW": 0.95, "RPBE": 0.99, "range": "0.11 eV, 12% of their mean size (0.07 eV without RPBE)"}, "top_above_the_free_molecule_eV": {"rev-vdW-DF2": -1.5, "r²SCAN+rVV10": -1.85, "optB88-vdW": -1.43, "RPBE": -0.71, "range": "1.14 eV, 83% of their mean size (0.42 eV without RPBE)", "signs": "agree"}, "reaction_energy_eV": {"rev-vdW-DF2": 0.31, "r²SCAN+rVV10": 0.24, "optB88-vdW": 0.33, "RPBE": 0.42, "range": "0.18 eV, 55% of their mean size (0.09 eV without RPBE)", "signs": "agree"}, "rates": {"about": "By transition-state theory, at kT/h over the highest in free energy of the top and the two sides, with no tunnelling, diffusion or count of equivalent paths. Where two fragments meet, a constant is per site, and is to be multiplied by both coverages. The adsorbate's atoms vibrate harmonically on a rigid slab, with imaginary modes and those under 50 cm⁻¹ raised to that, which understates the entropy of what is loosely bound.", "°C": [200, 300, 400], "forward": {"rev-vdW-DF2_zero_point_change_to_the_top_eV": -0.15, "rev-vdW-DF2_prefactor_over_the_top_at_300_°C_per_s": "3.6e+12", "log10_rate_constant_per_s": {"rev-vdW-DF2": [4.7, 6.1, 7.1], "r²SCAN+rVV10": [4.3, 5.8, 6.8], "optB88-vdW": [3.9, 5.5, 6.6], "RPBE": [3.5, 5.1, 6.3], "range": [1.2, 1.0, 0.8], "range_without_RPBE": [0.8, 0.6, 0.5]}}, "backward": {"rev-vdW-DF2_zero_point_change_to_the_top_eV": -0.03, "rev-vdW-DF2_prefactor_over_the_top_at_300_°C_per_s": "7.4e+12", "log10_rate_constant_per_s": {"rev-vdW-DF2": [7.1, 8.1, 8.9], "r²SCAN+rVV10": [6.0, 7.2, 8.1], "optB88-vdW": [6.5, 7.7, 8.5], "RPBE": [7.0, 8.1, 8.8], "range": [1.1, 0.9, 0.8], "range_without_RPBE": [1.1, 0.9, 0.8]}}, "from_the_gas": {"about": "Of an ideal gas that is trapped at every collision, and then either leaves or takes this step, on 15 sites a nm².", "collisions_per_site_and_s_at_10_Pa": [15000.0, 13000.0, 12000.0], "log10_chance_per_collision": {"rev-vdW-DF2": [0.0, 0.0, 0.0], "r²SCAN+rVV10": [0.0, 0.0, 0.0], "optB88-vdW": [0.0, 0.0, 0.0], "RPBE": [0.0, 0.0, 0.0], "range": [0.0, 0.0, 0.0], "range_without_RPBE": [0.0, 0.0, 0.0]}}}, "in_rev-vdW-DF2": {"apart": {"HCHO*": "C to 1 Si; O to 1 Si", "HCO*": "C to 1 Ni and 1 Si; O to 1 Si", "H*": "H to 1 Si"}, "along_the_path": {"before": {"eV_against_the_top_on_the_structures_mesh": -0.87, "parting_C1–H2_Å": 1.1, "bonded": "C to 1 Si; O to 1 Si"}, "top": {"eV_against_the_top_on_the_structures_mesh": 0.0, "parting_C1–H2_Å": 1.75, "bonded": "C to 1 Ni and 1 Si; H to 1 Ni; O to 1 Si"}, "after": {"eV_against_the_top_on_the_structures_mesh": -0.28, "parting_C1–H2_Å": 2.44, "bonded": "C to 1 Ni and 1 Si; H to 2 Ni; O to 1 Si"}}, "at_the_top": {"bonds_to_the_slab_Å": {"C1–Si(s)": [1.89], "C1–Ni(s)": [2.15], "H2–Ni(s)": [1.52], "O4–Si(s)": [1.69]}, "own_bonds_Å": {"C1–H3": 1.1, "C1–O4": 1.39}, "bader_charge_e": -1.52, "bader_charges_e": {"C1": -0.19, "H2": -0.07, "H3": 0.07, "O4": -1.33}, "work_function_eV": {"clean": 5.01, "with_it": 4.91}, "d_band_centre_of_the_bonded_atoms_when_clean_eV": -1.77, "largest_move_of_a_slab_atom_Å": 0.16, "wavenumbers_cm-1": "849i 192 324 357 500 608 625 897 1000 1245 1792 3016", "structure_Å": "C1 0.00 0.00 1.39; H2 -1.13 1.31 1.16; H3 -0.34 -0.21 2.41; O4 1.13 0.80 1.40; Si(s) -0.15 -1.34 0.06; Ni(s) -1.62 0.41 0.04; Si(s) 1.97 1.23 0.00"}}, "notes": ["No barrier was sought between the gas and its adsorbed state."], "run_times": ["a search for a fragment's poses with the learned potential PET-MAD (84 atoms): 226 s on 16 vCPUs (Intel Xeon).", "a search for a step's saddles with the learned potential PET-MAD (84 atoms): 957 s on 16 vCPUs (Intel Xeon).", "rev-vdW-DF2 search for a saddle and its ends in our DFT code, with the learned potential PET-MAD choosing the steps (84 atoms): 371 s on 16 vCPUs (AMD EPYC).", "rev-vdW-DF2 relaxation of a slab in our DFT code (80 atoms): 40 s on 16 vCPUs (Intel Xeon).", "rev-vdW-DF2 single point on a slab in our DFT code, with a search for lower electronic states, 3 runs (80 to 84 atoms): 25 to 288 s each on 16 vCPUs (AMD EPYC, Intel Xeon).", "r²SCAN+rVV10 single point on a slab in our DFT code, with a search for lower electronic states, 2 runs (80 to 84 atoms): 180 to 243 s each on 16 vCPUs (AMD EPYC, Intel Xeon).", "optB88-vdW single point on a slab in our DFT code, with a search for lower electronic states, 2 runs (80 to 84 atoms): 42 to 48 s each on 16 vCPUs (AMD EPYC, Intel Xeon).", "RPBE single point on a slab in our DFT code, with a search for lower electronic states, 2 runs (80 to 84 atoms): 28 to 104 s each on 16 vCPUs (AMD EPYC, Intel Xeon).", "searches for saddles and their ends with a learned potential, and not DFT (84 atoms): 24 s on one shared H100.", "rev-vdW-DF2 force constants of an adsorbate by finite differences in our DFT code (84 atoms): 348 s on 16 vCPUs (AMD EPYC)."]}